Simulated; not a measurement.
{"formula": "BaIn2Te4", "space_group": "Cccm", "property": "dielectric response", "method": {"name": "r²SCAN perturbation theory for the field, and r²SCAN+rVV10 finite displacements for the vibrations, at 0 K", "program": "dft", "known_error": "In our tests against measurements, in r²SCAN, electronic permittivities of main-group and closed-shell compounds were typically 4% too high (65 crystals), and static ones under 20 were 4% off (85, mostly measured at room temperature)."}, "notes": ["In our tests on crystals that have gaps under 1.5 eV and no Pb or Bi, the electronic permittivity was up to 40% off.", "The indices and the reflectance, at normal incidence, hold well below the gap and above the vibrations, and the polarisability is by Clausius and Mossotti's relation. A single permittivity is a mean over directions, and the single index and the reflectance follow from the mean electronic permittivity. The principal indices are listed lowest first, and the birefringence is their spread.", "Tensors have x along a and y in the plane of a and b, and a Born tensor is that of the atom at its site's listed position, with a row for each direction of the field. An element's sites are numbered in the structure's order.", "The listed frequencies are harmonic, at Γ and transverse, with each degenerate set given once. Stability away from Γ wasn't calculated.", "The values leave out spin–orbit coupling.", "The remaining notes are on the crystal's structure and ground state.", "The gap in r²SCAN+rVV10 is typically 20 to 30% too narrow, by our tests.", "With spin–orbit coupling a gap in r²SCAN+rVV10 is usually too narrow, so it needn't be nearer the real one than the gap without."], "caution": "Some of these results are doubtful; see the notes after them.", "structure": {"cell": {"a": 7.177, "b": 12.089, "c": 12.185}, "sites": [["Ba", "4a", 0, 0, 0.25], ["In", "8l", 0.0017, 0.2611, 0], ["Te", "8k", 0.25, 0.25, 0.1787], ["Te", "8l", 0.2343, 0.9284, 0]], "relaxed_in": "r²SCAN+rVV10", "starting_structure": "a calculated one from the Materials Project"}, "values": {"static_permittivity": 11.3, "electronic_permittivity": 7.47, "ionic_permittivity": 3.82, "refractive_index": 2.73, "principal_refractive_indices": [2.581, 2.587, 3.008], "birefringence": 0.427, "reflectance_below_the_gap": 0.215, "electronic_polarisability_Å3_per_formula_unit": 43.1, "static_permittivity_tensor": [[13.7, 0, 0], [0, 10.4, 0], [0, 0, 9.75]], "electronic_permittivity_tensor": [[9.05, 0, 0], [0, 6.69, 0], [0, 0, 6.66]], "born_charges_e": [{"site": "Ba", "mean": 2.7, "tensor": [[2.02, 0, 0], [0, 3.01, 0], [0, 0, 3.07]]}, {"site": "In", "mean": 2.8, "tensor": [[3.81, -0.34, 0], [0, 2.33, 0], [0, 0, 2.26]]}, {"site": "Te1", "mean": -2.07, "tensor": [[-2.42, -0.4, 0], [-0.39, -1.69, 0], [0, 0, -2.11]]}, {"site": "Te2", "mean": -2.08, "tensor": [[-2.4, 0.27, 0], [0.28, -2.14, 0], [0, 0, -1.68]]}], "infrared_active_frequencies_cm-1": [32, 35, 50, 59, 59, 90, 92, 105, 112, 119, 143, 143, 166, 170, 170], "permittivity_that_each_adds": [0.01, 0.07, 0.18, 0.02, 0.05, 0.09, 0.58, 0.67, 0.0, 0.14, 0.98, 0.13, 0.34, 0.27, 0.26], "other_optical_frequencies_cm-1": [31, 39, 40, 45, 49, 49, 55, 72, 80, 83, 86, 87, 91, 96, 101, 131, 132, 140, 143, 143, 146, 179, 195, 196], "highest_polar_longitudinal_frequency_cm-1": 184}, "ground_state": {"method": "r²SCAN+rVV10", "program": "dft", "energy_above_hull_meV_per_atom": 0, "magnetic_order": "none"}, "notes_on_the_results": {"notes": ["The least direct gap is only 1.40 eV in r²SCAN, whose gaps are usually too narrow, so the electronic permittivity and the figures that follow from it may be too large. In our tests r²SCAN's ε∞ was 7% above measurement in GaAs, but 29% in Cu₂O, whose band edge has d states.", "Of the 3.82 that the ions add to the mean permittivity, 0.98 comes from the vibration at 143 cm⁻¹ (kinetic energy 62% In and 37% Te), 0.67 from that at 105 cm⁻¹ (54% Ba and 45% Te) and 0.58 from that at 92 cm⁻¹ (64% Te and 33% Ba). The lowest vibration that adds 0.1 or more is at 50 cm⁻¹ (54% Ba, 34% Te and 12% In), and adds 0.18. The polar vibrations' mean frequency, weighted by what each adds and taken over inverse squares, is 107 cm⁻¹. That leaves out those under 50 cm⁻¹, which together add only 0.09.", "The lowest optical vibration's kinetic energy is 53% Ba and 45% Te, and the highest one's 66% In and 34% Te.", "The structure's symmetry forbids piezoelectricity."]}, "run_times": {"this_property": ["r²SCAN+rVV10 finite-difference Γ-point phonons with their ground state (14 atoms, 48 k-points): 2.4 min on 16 vCPUs (AMD EPYC).", "r²SCAN DFPT permittivity and Born charges with their ground state (14 atoms, 48 k-points, further k-points of its own for the field's response): 86 s on 16 vCPUs (AMD EPYC).", "Together these used 61 vCPU-minutes."]}}